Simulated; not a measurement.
{"material": "amorphous Al₆₄B₂₁Zr₁₅ oxynitride with 14% N", "family": "silicate glasses and oxynitrides", "design": {"base": "Al", "second": "B", "second_percent": 21, "third": "Zr", "third_percent": 15, "fourth": null, "fourth_percent": 0, "nitrogen": 14}, "nominal_atomic_percent": {"Al": 25.89, "B": 8.5, "N": 8.34, "O": 51.21, "Zr": 6.07}, "method": "One cell of this glass, which learned potentials quenched from the melt and DFT then relaxed. One cell's values scatter about the glass's. Springs kept the hot anions from pairing. So fast a quench leaves more disorder than a real glass has, and the composition may really crystallise or unmix. VASP then calculated the cells in r²SCAN+rVV10 at one k-point, without spin. A cell counts as relaxed if no force is over 0.15 eV/Å. A learned potential proposes how the ions follow a strain or a field, and directions in which it slides are pinned. That can leave one cell's modulus a fifth too high. The moduli are Voigt's averages, an upper bound. Neighbours are counted within 1.32 times the cation's usual distance to its three nearest anions, and their means are over the cations. The mean bond length averages each kind of bond's median. The formation energy is from the elements' crystals and molecules, whose runs had their own cutoff and k-meshes, with no correction. The electrons' responses are plain r²SCAN's. The spectrum is of independent electrons on a finer mesh, with the empty bands raised by HSE06's shift. Tauc's line is fitted where α is 30,000 to 200,000 per cm, and no gap is given where it ends well below the cells' lowest transitions. The index is at 633 nm, from ε∞ in a finite field, with that spectrum's dispersion.", "check_against_measurements": {"summary": "Against measurements on dense films and bulk glasses of oxides and oxynitrides, this method's mean error, and its root-mean-square error in a change, were: density 1% low and 5% (45 cases); Young's modulus 18% low and 21% (29 cases); index 1% high and 3% (34 cases); dielectric constant κ 3% low and 37% (76 cases); Tauc gap 13% low and 23% (31 cases, and 1 with no value). Over amorphous materials of all sorts, they were 1% high and 2% for 50 bond lengths, and 1% high and 13% for 53 coordination numbers. No formation energy or thermal conductivity was compared.", "properties": {"density": {"bar": "met", "least_change_taken_as_resolved": "12%"}, "Young's modulus": {"bar": "missed, with an error in a change of 21% (23% among films), against a bar of 11% and 64% for predicting no change", "least_change_taken_as_resolved": "26%"}, "refractive index": {"bar": "missed, with an error in a change of 4.1% among films, against a bar of 3.5% and 19% for predicting no change", "least_change_taken_as_resolved": "7%"}, "dielectric constant κ": {"bar": "missed, with an error in a change of 37% (45% among films), against a bar of 15% and 90% for predicting no change", "least_change_taken_as_resolved": "57%"}, "Tauc gap": {"bar": "missed, with an error in a change of 23%, against a bar of 9% and 39% for predicting no change", "least_change_taken_as_resolved": "26%"}, "mean bond length": {"bar": "missed, with an error in a change of 2.7% among films, against a bar of 2% and 22% for predicting no change", "least_change_taken_as_resolved": "4%"}, "mean coordination number": {"bar": "missed, with an error in a change of 13% (15% among films), against a bar of 10% and 69% for predicting no change", "least_change_taken_as_resolved": "17%"}}}, "caution": "Some of these results are doubtful; see the notes after them.", "atoms_in_the_cell": {"Al": 26, "B": 9, "N": 9, "O": 51, "Zr": 6}, "density_g_per_cm3": 3.414, "youngs_modulus_gpa": 133.326, "mean_coordination": 4.463, "mean_bond_length_angstrom": 1.822, "formation_energy_ev_per_atom": -2.836, "static_dielectric_constant": 9.539, "refractive_index": 1.813, "bulk_modulus_gpa": 109.102, "shear_modulus_gpa": 51.425, "electronic_dielectric_constant": 3.208, "hse06_gap_between_levels_at_gamma_ev": 4.851, "failures": [], "structure_from_the_learned_potential": {"cubic_cell_side_angstrom": 10.36, "positions_angstrom": {"Al": [[0.903, 5.493, 8.99], [2.106, 9.318, 5.577], [7.181, 5.308, 3.043], [4.6, 6.966, 6.22], [6.266, 5.789, 8.779], [1.026, 10.217, 8.351], [0.84, 9.939, 3.057], [0.378, 8.321, 0.377], [9.297, 2.694, 2.924], [5.57, 0.794, 0.079], [8.175, 0.382, 8.52], [5.732, 9.755, 5.396], [4.317, 4.295, 6.848], [6.315, 2.803, 8.301], [8.36, 8.192, 2.418], [5.349, 4.074, 0.748], [3.274, 9.064, 9.687], [8.145, 2.845, 0.123], [7.169, 4.931, 5.981], [1.748, 7.054, 3.211], [6.909, 8.771, 10.208], [4.022, 1.093, 7.491], [2.147, 6.286, 6.171], [9.27, 0.189, 0.61], [7.436, 7.876, 7.122], [10.272, 5.229, 5.535]], "B": [[2.483, 4.521, 0.974], [3.076, 0.256, 1.597], [10.226, 7.932, 6.656], [1.099, 3.8, 2.852], [6.323, 6.802, 1.119], [6.53, 2.694, 2.458], [0.59, 3.212, 7.484], [7.461, 0.855, 3.9], [3.546, 6.419, 8.598]], "N": [[3.709, 5.435, 5.529], [6.547, 8.108, 1.791], [2.335, 4.332, 2.42], [5.89, 5.603, 1.716], [4.708, 5.985, 7.859], [0.601, 9.154, 6.746], [6.452, 1.426, 3.16], [4.635, 9.646, 3.938], [4.268, 0.968, 1.361]], "O": [[7.311, 10.015, 4.6], [2.307, 0.683, 2.658], [8.714, 4.672, 5.294], [2.344, 5.889, 8.033], [3.47, 2.915, 4.434], [10.231, 6.737, 9.702], [5.178, 1.635, 8.915], [8.437, 0.574, 6.834], [9.463, 9.111, 3.441], [6.51, 2.583, 0.911], [3.664, 4.34, 0.354], [7.361, 6.108, 7.391], [3.046, 7.872, 6.194], [3.454, 2.804, 7.122], [8.537, 6.407, 2.646], [0.775, 0.476, 4.681], [3.517, 6.834, 2.984], [9.154, 1.877, 1.27], [6.257, 5.459, 4.548], [1.436, 8.861, 9.466], [0.934, 3.945, 6.271], [2.957, 9.281, 1.153], [2.941, 0.475, 5.958], [10.23, 4.152, 2.291], [6.052, 4.192, 9.415], [0.167, 3.978, 8.48], [0.762, 7.233, 1.784], [7.667, 3.579, 2.834], [6.633, 6.919, 10.091], [8.515, 4.52, 0.172], [0.326, 6.599, 6.748], [9.809, 0.243, 9.249], [8.91, 8.058, 6.188], [8.854, 8.594, 0.698], [0.816, 1.86, 7.356], [7.514, 8.95, 8.483], [0.397, 9.963, 1.345], [3.557, 7.307, 9.579], [7.873, 2.21, 8.837], [0.724, 2.853, 3.79], [1.768, 8.66, 3.926], [5.957, 8.107, 6.139], [5.441, 0.605, 6.563], [6.093, 3.741, 6.788], [5.21, 3.359, 2.612], [5.148, 9.397, 10.05], [7.398, 0.212, 0.024], [1.374, 4.923, 0.255], [1.161, 6.017, 4.548], [8.736, 1.408, 4.036], [2.899, 0.112, 8.534]], "Zr": [[9.765, 5.685, 1.045], [4.365, 1.35, 3.397], [9.347, 10.113, 5.391], [4.085, 4.848, 3.555], [4.558, 8.527, 2.354], [1.894, 2.143, 5.468]]}}, "structure_relaxed_by_dft": {"cubic_cell_side_angstrom": 10.363, "positions_angstrom": {"Al": [[0.902, 5.493, 8.994], [2.12, 9.331, 5.574], [7.191, 5.301, 3.064], [4.603, 6.967, 6.216], [6.278, 5.788, 8.783], [1.026, 10.234, 8.348], [0.828, 9.956, 3.06], [0.383, 8.326, 0.378], [9.297, 2.697, 2.923], [5.578, 0.809, 0.094], [8.176, 0.388, 8.515], [5.735, 9.745, 5.396], [4.316, 4.293, 6.855], [6.316, 2.806, 8.308], [8.362, 8.194, 2.42], [5.352, 4.076, 0.754], [3.268, 9.07, 9.687], [8.143, 2.845, 0.127], [7.178, 4.928, 5.986], [1.743, 7.068, 3.218], [6.909, 8.777, 10.213], [4.028, 1.091, 7.491], [2.149, 6.29, 6.175], [9.273, 0.188, 0.609], [7.444, 7.876, 7.124], [10.281, 5.221, 5.537]], "B": [[2.484, 4.527, 0.97], [3.075, 0.264, 1.597], [10.242, 7.944, 6.663], [1.1, 3.806, 2.846], [6.339, 6.8, 1.124], [6.53, 2.688, 2.463], [0.593, 3.195, 7.51], [7.463, 0.851, 3.905], [3.55, 6.419, 8.603]], "N": [[3.715, 5.431, 5.534], [6.559, 8.11, 1.789], [2.336, 4.319, 2.409], [5.917, 5.6, 1.719], [4.714, 5.988, 7.861], [0.612, 9.163, 6.747], [6.455, 1.421, 3.162], [4.645, 9.63, 3.929], [4.27, 0.979, 1.376]], "O": [[7.312, 10.018, 4.617], [2.303, 0.685, 2.66], [8.715, 4.684, 5.269], [2.339, 5.886, 8.032], [3.464, 2.918, 4.438], [10.238, 6.744, 9.705], [5.183, 1.629, 8.919], [8.453, 0.601, 6.834], [9.462, 9.123, 3.44], [6.504, 2.574, 0.908], [3.674, 4.348, 0.352], [7.37, 6.106, 7.394], [3.052, 7.875, 6.18], [3.462, 2.799, 7.129], [8.537, 6.41, 2.65], [0.777, 0.486, 4.683], [3.506, 6.834, 2.983], [9.146, 1.873, 1.271], [6.261, 5.467, 4.564], [1.429, 8.877, 9.468], [0.92, 3.931, 6.284], [2.952, 9.291, 1.142], [2.957, 0.488, 5.936], [10.235, 4.148, 2.27], [6.056, 4.194, 9.42], [0.165, 3.972, 8.499], [0.767, 7.232, 1.784], [7.671, 3.579, 2.83], [6.624, 6.93, 10.086], [8.514, 4.52, 0.164], [0.33, 6.603, 6.735], [9.809, 0.242, 9.251], [8.915, 8.071, 6.201], [8.859, 8.598, 0.7], [0.84, 1.843, 7.386], [7.508, 8.964, 8.479], [0.399, 9.967, 1.346], [3.547, 7.311, 9.584], [7.87, 2.207, 8.849], [0.714, 2.872, 3.801], [1.751, 8.669, 3.933], [5.967, 8.102, 6.136], [5.443, 0.582, 6.571], [6.098, 3.742, 6.794], [5.213, 3.363, 2.619], [5.145, 9.408, 10.073], [7.4, 0.209, 0.03], [1.375, 4.934, 0.251], [1.172, 6.005, 4.544], [8.741, 1.406, 4.027], [2.912, 0.101, 8.519]], "Zr": [[9.758, 5.692, 1.042], [4.366, 1.341, 3.409], [9.351, 10.117, 5.396], [4.072, 4.845, 3.561], [4.556, 8.526, 2.331], [1.885, 2.15, 5.465]]}}, "notes_on_the_results": {"known_limit": "Over the 6 cells of amorphous Al₆₄B₂₁Zr₁₅ oxynitride with 14% N, 3 of the 51 B atoms have only two neighbours. The learned potential's fast quench often leaves such atoms, so boron's coordination here, and the properties that depend on it, needn't be a real glass's."}, "run_times": ["melt and quench on the learned potential PET-MAD-S 1.6 (with VASP's single points, to correct its pressure), 6 runs (99 to 101 atoms): 2,576 to 4,483 s each on 4 vCPUs (AMD EPYC, Intel Xeon).", "r²SCAN+rVV10 relaxation in VASP, 6 runs (99 to 101 atoms): 207 to 498 s each on 16 vCPUs (AMD EPYC, Intel Xeon).", "r²SCAN response to a field in VASP, 4 runs (99 to 101 atoms): 538 to 859 s each on 16 vCPUs (AMD EPYC, Intel Xeon).", "r²SCAN+rVV10 force constants in VASP, 4 runs (99 to 101 atoms): 438 to 581 s each on 16 vCPUs (AMD EPYC, Intel Xeon).", "r²SCAN+rVV10 elastic constants in VASP, 6 runs (99 to 101 atoms): 534 to 822 s each on 16 vCPUs (AMD EPYC, Intel Xeon).", "HSE06 levels in VASP, 4 runs (99 to 101 atoms): 117 to 183 s each on 16 vCPUs (AMD EPYC).", "r²SCAN optical spectrum in VASP, 4 runs (99 to 101 atoms): 345 to 392 s each on 16 vCPUs (AMD EPYC, Intel Xeon)."]}